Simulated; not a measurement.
{"formula": "Li2CO3", "space_group": "C2/c", "property": "relaxed structure and ground state", "method": {"name": "vdW-DF3-opt2", "program": "VASP 6.6.1", "in_general": "The crystal is relaxed with density functional theory in VASP, a plane-wave PAW code, using vdW-DF3-opt2, a nonlocal van der Waals functional, with spin. DFT starts from a learned potential's guess (PET-MAD or PET-OMat) where that lies near the starting structure, and from the starting structure too where the guess goes far. A few collinear magnetic orders are tried wherever a moment survives, and the relaxation keeps the starting symmetry unless such an order lowers it. All this is at 0 K, for perfectly ordered crystals, without zero-point energy, spin–orbit coupling or a Hubbard U. VASP gives the energies, forces and stresses, and our own optimiser moves the atoms and the cell, with the stress corrected for the finite cutoff."}, "values": {"volume_Å3_per_atom": 9.66, "density_g_per_cm3": 2.12, "formation_energy_eV_per_atom": -2.035, "band_gap_eV": 5.04, "least_direct_gap_eV": 5.16, "magnetic_order": "none"}, "structure": {"cell": {"a": 8.372, "b": 4.989, "c": 6.119, "beta": 114.83}, "sites": [["Li", "8f", 0.1965, 0.0533, 0.3345], ["C", "4e", 0, 0.5665, 0.25], ["O", "4e", 0, 0.8231, 0.25], ["O", "8f", 0.147, 0.4354, 0.311]], "relaxed_in": "vdW-DF3-opt2", "starting_structure": "a measured one from the Crystallography Open Database", "before_relaxation": {"space_group": "C2/c", "cell": {"a": 8.353, "b": 4.974, "c": 6.189, "beta": 114.68}, "sites": [["Li", "8f", 0.1955, 0.0557, 0.3312], ["C", "4e", 0, 0.5676, 0.25], ["O", "4e", 0, 0.8231, 0.25], ["O", "8f", 0.1468, 0.4366, 0.3136]]}}, "measured": ["Measured at an unlisted temperature: a = 8.353 Å, b = 4.974 Å, c = 6.189 Å and β = 114.68° (Idemoto et al., Journal of Physics and Chemistry of Solids, 1998; COD 9009642). The relaxed volume is 0.7% smaller. In the measured cell, the relaxed fractional coordinates put every atom within 0.03 Å of its measured place."], "notes_on_the_results": {"notes": ["Relaxed Li₂CO₃: space group C2/c, 12 atoms in the primitive cell, 9.66 Å³ per atom, 2.12 g/cm³", "Neighbours: Li has 4 O at 1.89 to 2.01 Å [LiO₄ tetrahedron, angles 94 to 116°]. C has 3 O (1 at 1.28 and 2 at 1.30 Å). O1 has 1 C at 1.28 Å and 2 Li at 1.89 Å. O2 has 1 C at 1.30 Å and 3 Li (1 at 1.94, 1 at 1.96 and 1 at 2.01 Å). The shortest Li–Li distance is 2.69 Å.", "Formation energy: −2.035 eV per atom, from bcc Li (space group Im-3m), graphite (space group P6_3/mmc) and O₂ molecules.", "Magnetism: no moments survive from a start with parallel spins.", "Band gap (vdW-DF3-opt2): 5.04 eV, indirect, from a point near k = (0, 0.67, 0) to Γ. The least direct gap is 5.16 eV, at a point near k = (0.27, 0, −0.13). Here k is in the reciprocal axes of the conventional cell."]}, "run_times": {"this_calculation": ["VASP, vdW-DF3-opt2 single point, 2 runs (12 atoms): 30 s (45 k-points, spin-polarised, light settings) and 57 s (180 k-points) on 16 vCPUs.", "The learned potential PET-OMat, finite-difference Hessian to precondition DFT's relaxation (12 atoms): 10 s on 4 vCPUs (Intel Xeon).", "VASP, vdW-DF3-opt2 relaxation (12 atoms, 45 k-points, 3 steps): 52 s on 16 vCPUs (Intel Xeon).", "VASP, vdW-DF3-opt2 single point with band energies (12 atoms, 72 k-points, bands at 200 k-points): 1.7 min on 16 vCPUs (AMD EPYC).", "Together these used 65 vCPU-minutes."]}}